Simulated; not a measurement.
{"material": "amorphous Ge₅Te₆₄Se₃₁", "nominal_atomic_percent": {"Ge": 5.0, "Se": 31.0, "Te": 64.0}, "how_its_cells_were_made": "A learned potential (a NEP) cooled 6 melts of about 100 atoms (starting temperature 1200 K) at 0.7 K/ps, under 0.3 GPa, and another, PET-MAD, annealed them. VASP, in r²SCAN+rVV10 without spin, then relaxed each glass's atoms and volume at 0 K. The melts were cooled under a load, which was chosen to bring six trial glasses near their measured densities. So fast a quench leaves more disorder than a real glass has, and the composition may really crystallise or unmix.", "cell": "Number 2 of 6. One cell's values scatter about the glass's.", "atoms_in_the_cell": {"Ge": 5, "Se": 31, "Te": 64}, "structure": {"method": "A learned potential's quench, last relaxed in r²SCAN+rVV10 by our DFT code.", "cubic_cell_side_angstrom": 15.037, "positions_angstrom": {"Ge": [[12.55, 9.81, 7.15], [13.39, 12.73, 13.94], [2.94, 0.75, 10.56], [12.9, 9.78, 14.19], [1.63, 14.62, 13.46]], "Se": [[0.79, 6.31, 3.9], [13.89, 10.44, 5.33], [1.11, 2.4, 3.41], [0.53, 1.53, 12.81], [12.7, 14.99, 14.05], [4.75, 11.81, 0.05], [0.58, 0.66, 10.34], [0.58, 12.56, 13.06], [8.44, 11.57, 14.26], [3.32, 2.91, 0.08], [3.7, 14.34, 12.32], [8.29, 12.41, 4.84], [2.32, 14.9, 0.75], [10.59, 11.12, 7.4], [12.03, 7.45, 7.13], [5.47, 3.86, 7.84], [11.54, 2.75, 5.69], [3.39, 3.06, 11.11], [3.13, 8.92, 3.19], [9.87, 7.63, 6.21], [13.57, 10.32, 9.31], [13.16, 11.39, 0.89], [11.72, 7.86, 14.92], [0.0, 8.91, 13.58], [10.65, 3.69, 13.32], [12.17, 11.24, 12.48], [4.88, 8.99, 9.61], [8.55, 2.17, 8.21], [5.07, 7.84, 6.43], [10.13, 5.21, 1.3], [0.93, 15.03, 7.75]], "Te": [[8.7, 8.94, 9.05], [5.1, 11.75, 7.45], [12.07, 4.32, 9.53], [5.58, 14.67, 3.12], [7.53, 6.49, 8.27], [4.78, 4.84, 14.28], [3.67, 3.12, 2.73], [9.95, 4.22, 7.38], [8.64, 8.22, 0.58], [5.87, 3.16, 10.67], [1.04, 5.5, 0.39], [11.34, 0.05, 3.11], [7.27, 12.22, 9.19], [2.97, 9.22, 5.64], [13.09, 4.37, 4.33], [4.12, 0.01, 8.35], [8.83, 0.28, 12.63], [9.91, 13.38, 10.92], [6.78, 3.14, 13.4], [6.52, 9.96, 5.87], [3.28, 12.97, 4.65], [9.3, 2.02, 3.58], [13.84, 1.22, 6.92], [9.85, 6.02, 3.86], [7.26, 4.48, 4.7], [9.03, 5.48, 12.55], [6.96, 14.66, 5.46], [14.77, 12.71, 6.52], [6.18, 4.87, 2.13], [0.49, 8.21, 0.95], [14.81, 4.79, 11.24], [6.23, 8.39, 1.95], [8.55, 9.04, 11.78], [2.88, 7.0, 12.12], [14.2, 7.34, 10.23], [6.58, 14.94, 9.65], [13.9, 4.85, 13.9], [6.85, 13.45, 13.63], [8.63, 12.01, 1.74], [11.68, 14.67, 9.17], [3.19, 5.39, 7.47], [11.25, 2.31, 11.16], [5.48, 6.51, 10.31], [10.83, 12.7, 5.25], [2.14, 3.18, 6.2], [9.89, 0.2, 7.12], [14.44, 13.76, 3.24], [5.92, 11.21, 2.2], [0.17, 0.99, 1.43], [5.52, 10.44, 11.6], [3.43, 5.98, 3.09], [0.93, 7.12, 6.26], [14.76, 3.8, 7.51], [12.66, 8.37, 2.34], [10.45, 15.02, 0.33], [1.82, 8.28, 9.87], [12.21, 3.76, 1.81], [9.79, 8.73, 3.07], [0.82, 11.18, 8.61], [1.51, 12.11, 2.77], [7.64, 1.2, 1.58], [3.87, 9.17, 13.59], [5.35, 2.47, 5.67], [10.97, 7.51, 11.99]]}}, "density": {"method": "The volume that VASP's r²SCAN+rVV10 gave after the learned potential's quench.", "known_error": "It was about 4% under the measured density in 32 chalcogenide glasses and films.", "g_per_cm3": 5.36}, "thermal_conductivity": {"method": "Calculated by the harmonic theory of Allen and Feldman, in r²SCAN+rVV10 without spin, by our plane-wave PAW DFT code. That relaxed the cell's atoms again at its volume, to 0.003 eV/Å, and found its force constants by perturbation theory, at 300 eV and Γ. They were interpolated to 4×4×4 wavevectors, with the long-ranged forces of the Born charges. A mode's diffusivity sums its couplings to the others by the heat flux, and we gave that sum's delta function a Gaussian's standard deviation of 0.28 meV, which is four spacings of the lower half of the modes. The modes have Bose–Einstein statistics, and the structure is frozen at every temperature. Anharmonicity, the long free paths of sound waves, any electrons' heat and a film's interfaces are left out.", "known_error": "It usually reads low, and it failed its check on changes. For about 35 chalcogenide glasses and films at room temperature, it gave a median of about 0.75 of the measured value, and 0.6 to 1.15 for eight in ten. Most bulk selenides read about 0.7, as did Ge₂Sb₂Te₅, the best-measured film, while one laboratory's films and two Te-rich glasses mostly read high. It followed the changes among bulk Ge–Ga–Se glasses, but among like tellurides it did worse than assuming none. Other temperatures are unchecked, and many such glasses soften or crystallise below 600 K.", "at_300_k_w_per_m_k": 0.145, "along_x_y_and_z_at_300_k_w_per_m_k": [0.148, 0.147, 0.139], "by_temperature_w_per_m_k": {"100 K": 0.136, "150 K": 0.141, "200 K": 0.143, "250 K": 0.144, "300 K": 0.145, "400 K": 0.145, "500 K": 0.145, "600 K": 0.146}}, "dielectric_response": {"method": "Perturbation theory in r²SCAN+rVV10 by our DFT code, on one shifted k-point, with the ions' part from the harmonic modes at Γ. One soft mode can dominate that part in a cell.", "known_error": "These weren't checked against measurements, and defect levels in a quenched cell's gap can inflate them. In 99 chalcogenide cells the electronic constant was a median 6% above that of a method in VASP, and the static one 9%. In this cell, the program warned that the k-points may be too few for this response.", "electronic_dielectric_constant": 17.2, "static_dielectric_constant": 42.1, "mean_born_charges_e": {"Ge": 2.84, "Se": -1.29, "Te": 0.4}}, "run_times": ["r²SCAN+rVV10 relaxation, perturbation theory with a field and Allen–Feldman sums in our DFT code (100 atoms): 3,218 s on 16 vCPUs (AMD EPYC)."]}